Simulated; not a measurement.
{"property": "binding energies and charge levels of a defect pair", "host": "β-Ga₂O₃", "formula": "Ga2O3", "space_group": "C2/m", "defect": "Al on a site of Ga next to Be on a site of Ga", "symbol": "Al_Ga–Be_Ga", "method": "The defects' values and the gaps are calculated by DFT, and not measured. The main ones are the hybrid HSE06's, with PBE0's and r²SCAN's beside them where those were obtained. The program is the DFT code, a plane-wave PAW code, at 420 eV, with one mean-value k-point in each supercell. In every functional the cell is held at r²SCAN's lattice, and the host's sites and the distances between them are r²SCAN's. At each charge r²SCAN relaxed many starts in the small cell (sites, bonds made or broken, spins and random moves), and the best of those in the main cell. HSE06 then relaxed the best few at the charges that might be stable, with further starts where a carrier might settle on one atom. PBE0, whose gap is wider, relaxed HSE06's lowest states again. Charged cells have Kumagai and Oba's correction (Phys. Rev. B 89, 195205), by our own code, with the static permittivity. Band edges are the perfect crystal's in the same functional, a hybrid's from a coarse mesh plus r²SCAN's change to a fine one, and they aren't shifted to the measured gap. As a check of the size, r²SCAN's lowest structures were relaxed again in the large cell. There is no spin–orbit coupling, dispersion term or vibrational energy. Each run's spin is collinear and fixed. Open shells with no net spin were tried only on dangling bonds in a covalent crystal, or where some moments had turned over by themselves. Holes on separate anions were mostly tried only with parallel spins, so their net spin is undecided.", "known_error": "Against 60 measured levels of pairs, most of them in Si and none a deep one in an oxide, this method's HSE06 missed by 0.09 eV on average and by at most 0.42, so close levels or spins may be in the wrong order, and 14 of the 60 came out metastable or at or beyond a band's edge. Against 18 measured binding energies HSE06 missed by 0.21 eV on average and by at most 0.74, nearly always binding too strongly. Other functionals' values weren't checked against measurements. Levels in wide-gap oxides and nitrides are probably less sure, since they move with the share of exact exchange. The large cell moved about 95% of r²SCAN's levels and bindings by 0.09 eV or less, though it tends to move a layered host's further. Searching 61 defects again, with three times the random moves, found a lower state in HSE06 for 5 of them, by 0.2 to 0.5 eV, and at 7 of 183 stable charges.", "definitions": "The two parts are nearest neighbours of their kinds of site, and an interstitial lies beside its partner or on an atom beside it. A binding energy is the separate parts' energy less the pair's, so it's positive where they attract. At a fixed charge the parts share it in the cheapest way that their counted states allow, which may leave a hole (h⁺) or an electron (e⁻) to the crystal. At a given Fermi level each has its own stable charge, and electrons come and go at that level. A neutral defect is the lowest of its neutral state and its charged ones with their carriers given to the crystal, at the band's edge or self-trapped. Each charge has the lowest sites, shape and spin that were found for it, so a level may join states on unlike sites. Levels are thermodynamic. Stable charges, structures and unlabelled values are HSE06's. A level at or just beyond an edge is of a localised state, and may lie inside the real gap, above all where HSE06's is too narrow. Another functional's values are for the same charges, from its own valence band, and may lie outside its own gap. They're left out where no such state was obtained in it, or its lowest isn't counted. A state isn't counted if a carrier has over 30% of its weight spread on the far half of the atoms, so shallow, hydrogen-like levels are missing, and such a donor or acceptor shows as charged across the gap. Nor is one in which the host breaks down at an extreme charge, by joining its anions with more holes than the parts bring or by further atoms leaving their sites, though most that have a milder charge's shape do count, as do most pairs with v_O at +2. Such states weren't searched in full. A state's energy is its cell's less the perfect cell's, with its electrons exchanged at the valence band's top and no reservoir for its atoms. Its nearest atoms are in Å from its middle. An atom's moment is the spin in its share of the cell, which can be a neighbour's dangling bond's. A small v is a vacancy.", "notes_with_values_in_HSE06_unless_they_name_another_method": ["Some of these results are doubtful; see the notes after them."], "band_gap_eV": {"HSE06": 4.18, "PBE0": 4.9, "r2SCAN": 3.03}, "binding_energies": {"at_fixed_charge": [{"reaction": "Al_Ga(0) + Be_Ga(+1) → Al_Ga–Be_Ga(+1)", "binding_eV": {"HSE06": 0.01, "PBE0": 0.01, "r2SCAN": 0.01, "r2SCAN_in_the_large_cell": 0.01}}, {"reaction": "Al_Ga(0) + Be_Ga(0) → Al_Ga–Be_Ga(0)", "binding_eV": {"HSE06": -0.01, "PBE0": -0.01, "r2SCAN": -0.01, "r2SCAN_in_the_large_cell": -0.01}}, {"reaction": "Al_Ga(0) + Be_Ga(-1) → Al_Ga–Be_Ga(-1)", "binding_eV": {"HSE06": -0.02, "PBE0": -0.02, "r2SCAN": -0.02, "r2SCAN_in_the_large_cell": -0.02}}], "by_fermi_level_in_HSE06": [{"fermi_level": "the host's own trapped hole's", "reaction": "Al_Ga(0) + Be_Ga(+1) → Al_Ga–Be_Ga(+1)", "doubt": "Undecided, since in HSE06 it would move by -0.8 eV with the rearranged states that aren't counted.", "binding_eV": {"HSE06": 0.01}}, {"fermi_level": "mid-gap", "reaction": "Al_Ga(0) + Be_Ga(-1) → Al_Ga–Be_Ga(-1)", "binding_eV": {"HSE06": -0.02}}, {"fermi_level": "the conduction band's bottom", "reaction": "Al_Ga(0) + Be_Ga(-1) → Al_Ga–Be_Ga(-1)", "binding_eV": {"HSE06": -0.02}}], "between_neutral_defects_in_HSE06": {"binding_eV": {"HSE06": -0.01}, "with_their_carriers_in_the_crystal": []}, "further_apart_in_r2SCAN": {"charge": -1, "about": "Some pairings beyond nearest neighbours, on the nearest pair's kinds of site, each relaxed once at its spin, with no search. A negative energy means that it's bound more strongly.", "pairings": [{"sites_apart_Å": 4.47, "energy_above_the_nearest_pair_eV": {"r2SCAN": -0.04}}]}}, "stable_charges_in_HSE06": [1, 0, -1], "charge_transition_levels": [{"transition": "(+1/0)", "above_valence_band_eV": {"HSE06": 0.57, "PBE0": 0.96, "r2SCAN": -0.08, "r2SCAN_in_the_large_cell": -0.06}, "below_conduction_band_in_HSE06_eV": 3.61}, {"transition": "(0/-1)", "above_valence_band_eV": {"HSE06": 1.21, "PBE0": 1.6, "r2SCAN": 0.41, "r2SCAN_in_the_large_cell": 0.4}, "below_conduction_band_in_HSE06_eV": 2.97}], "parts_alone": {"Al_Ga": {"stable_charges_in_HSE06": [0], "charge_transition_levels": []}, "Be_Ga": {"stable_charges_in_HSE06": [1, 0, -1], "charge_transition_levels": [{"transition": "(+1/0)", "above_valence_band_eV": {"HSE06": 0.55, "PBE0": 0.94, "r2SCAN": -0.1, "r2SCAN_in_the_large_cell": -0.08}, "below_conduction_band_in_HSE06_eV": 3.63}, {"transition": "(0/-1)", "above_valence_band_eV": {"HSE06": 1.2, "PBE0": 1.59, "r2SCAN": 0.4, "r2SCAN_in_the_large_cell": 0.39}, "below_conduction_band_in_HSE06_eV": 2.99}]}}, "states": [{"method": "HSE06", "charge": 1, "stable_for_fermi_levels_eV": [0.0, 0.57], "net_spin_μB": 2, "structure": "One Al lies on a 6-fold site of Ga, with 6 O at 1.89 to 2.00 Å. One Be lies on a 4-fold site of Ga, with 4 O at 1.58 to 1.80 Å. Those two atoms are 3.14 Å apart. Its largest moments, in μB, are 0.93 on O, 0.75 on O and 0.21 on O.", "energy_eV": {"HSE06": 6933.732}, "of_which_Kumagai_Oba_correction_eV": -0.009, "nearest_atoms": ["Al 0.72 -0.71 -1.20", "Be -0.72 0.71 1.20", "O -1.68 -0.56 1.16", "O 0.52 0.74 0.17", "O -1.62 2.18 1.02", "O -0.40 0.82 2.97", "O -1.13 -0.72 -1.57", "O 1.02 0.75 -2.36", "O 1.06 -2.16 -2.38", "O 2.58 -0.70 -0.59", "O 0.57 -2.17 0.13", "O -1.22 2.33 -1.35"], "next_state_found": {"method": "HSE06", "higher_by_eV": {"HSE06": 0.12}, "net_spin_μB": 2, "structure": "One Al lies on a 6-fold site of Ga, with 6 O at 1.88 to 2.02 Å. One Be lies on a 4-fold site of Ga, with 4 O at 1.61 to 1.74 Å. Those two atoms are 3.26 Å apart. Its largest moments, in μB, are 0.78 on O, 0.78 on O and 0.15 on O."}}, {"method": "HSE06", "charge": 0, "stable_for_fermi_levels_eV": [0.57, 1.21], "net_spin_μB": 1, "structure": "One Al lies on a 6-fold site of Ga, with 6 O at 1.88 to 2.00 Å. One Be lies 0.33 Å from a 4-fold site of Ga, with 4 O at 1.60 to 2.01 Å. Those two atoms are 3.18 Å apart. Its largest moments, in μB, are 0.92 on O.", "energy_eV": {"HSE06": 6934.305}, "of_which_Kumagai_Oba_correction_eV": 0, "nearest_atoms": ["Al 0.78 -0.74 -1.17", "Be -0.78 0.74 1.17", "O -1.63 -0.60 1.20", "O -1.62 2.11 1.19", "O 0.55 0.71 0.19", "O -1.07 -0.77 -1.55", "O 1.11 0.70 -2.34", "O 1.12 -2.21 -2.34", "O 2.63 -0.75 -0.55", "O 0.63 -2.22 0.17", "O -0.32 0.75 3.12"], "next_state_found": {"method": "HSE06", "higher_by_eV": {"HSE06": 0.1}, "net_spin_μB": 1, "structure": "One Al lies on a 4-fold site of Ga, with 4 O at 1.76 to 1.80 Å. One Be lies 0.31 Å from a 4-fold site of Ga, with 4 O at 1.60 to 1.98 Å. Those two atoms are 3.30 Å apart. Its largest moments, in μB, are 0.92 on O."}}, {"method": "HSE06", "charge": -1, "stable_for_fermi_levels_eV": [1.21, 4.18], "net_spin_μB": 0, "structure": "One Al lies on a 6-fold site of Ga, with 6 O at 1.88 to 2.00 Å. One Be lies on a 4-fold site of Ga, with 4 O at 1.64 to 1.85 Å. Those two atoms are 3.40 Å apart.", "energy_eV": {"HSE06": 6935.516}, "of_which_Kumagai_Oba_correction_eV": 0.275, "nearest_atoms": ["Al 0.78 -0.74 -1.32", "Be -0.78 0.74 1.32", "O -1.65 -0.62 1.04", "O -1.63 2.12 1.03", "O -0.30 0.74 2.93", "O 0.57 0.70 0.05", "O -1.06 -0.78 -1.72", "O 1.11 0.69 -2.50", "O 1.12 -2.21 -2.52", "O 2.64 -0.77 -0.73", "O 0.63 -2.24 -0.01"], "next_state_found": {"method": "HSE06", "higher_by_eV": {"HSE06": 0.08}, "net_spin_μB": 0, "structure": "One Al lies on a 4-fold site of Ga, with 4 O at 1.76 to 1.80 Å. One Be lies on a 4-fold site of Ga, with 4 O at 1.64 to 1.84 Å. Those two atoms are 3.57 Å apart."}}], "search": {"charges_tried": [-3, -2, -1, 0, 1, 2], "r2SCAN_relaxations_in_the_small_cell": 332, "r2SCAN_relaxations_in_the_main_cell": 36, "HSE06_relaxations": 29}, "host_crystal": {"lattice": "relaxed in r²SCAN", "primitive_cell_Å": ["0.0000 3.0389 0.0000", "-1.3883 0.0000 5.6397", "6.1273 -1.5195 0.0024"], "atoms_Å": ["Ga 0.7000 0.0000 1.6630", "Ga 4.0390 1.5195 3.9792", "Ga 3.9246 0.0000 1.0480", "Ga 0.8144 1.5195 4.5941", "O 1.1667 0.0000 3.4363", "O 3.5723 1.5195 2.2059", "O 2.0360 0.0000 0.3591", "O 2.7030 1.5195 5.2830", "O 5.0319 0.0000 4.2674", "O -0.2929 1.5195 1.3748"], "static_permittivity_in_r2SCAN_xx_yy_zz": [10.2, 10.4, 12.2], "supercells": {"small": {"atoms": 80, "nearest_image_Å": 9.5}, "main": {"atoms": 170, "nearest_image_Å": 12.6, "matrix": [[-2, -2, -1], [-4, 1, 0], [1, -1, -2]], "k_point": [0.23, -0.188, -0.083]}, "large": {"atoms": 340, "nearest_image_Å": 16.3}}}, "notes_on_the_results": {"notes_with_values_in_HSE06_unless_they_name_another_method": ["Be_Ga(+2) has a state in which atoms of the host have joined or left their sites to take the further holes, which isn't counted. It would lie under the less positive charges for a Fermi level below 0.79 eV.", "In HSE06 the host traps a hole by itself, 0.24 eV from the band's edge, so a further one that a defect holds no more than 0.05 eV deeper isn't counted."]}, "run_times": ["search of many r²SCAN relaxations, four at a time, in the small cell, 8 runs (80 atoms): 498 to 1,876 s each on 16 vCPUs (AMD EPYC, Intel Xeon).", "r²SCAN relaxation, in the main cell, 38 runs: 52 to 447 s each on 8 vCPUs (AMD EPYC, Intel Xeon).", "HSE06 band edges, in the primitive cell (10 atoms): 16 s on 32 vCPUs (AMD EPYC).", "r²SCAN band edges, in the primitive cell, 2 runs (10 atoms): 4 to 44 s each on 32 vCPUs (AMD EPYC).", "HSE06 relaxation, in the main cell, 30 runs: 6 to 21 s each on one H100.", "r²SCAN relaxation, in the large cell: 58 s on 32 vCPUs (AMD EPYC).", "r²SCAN relaxation, in the large cell, 4 runs: 7 to 20 s each on one H100.", "PBE0 relaxation, in the main cell, 5 runs: 7 to 11 s each on one H100.", "PBE0 band edges, in the primitive cell (10 atoms): 13 s on 32 vCPUs (AMD EPYC)."]}